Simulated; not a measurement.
{"what": "Modifying a surface, as before an etch: H replaced by Cl, on Si(111), with one H on each top Si atom", "coverage": "1 exchange in the cell, which is 0.9 per nm², or 1/9 for each (1×1) cell of the unreconstructed face", "series": "The coverage changes, through 1, 3, 6 and 9 in the cell.", "method": "Plane-wave PAW DFT in our DFT code, with a smooth cutoff centred on 570 eV, a Γ-centred 3×3 mesh, a dipole correction, and Gaussian smearing of 0.02 eV, extrapolated to zero. Slabs and gases were relaxed in r²SCAN+rVV10. RPBE, rev-vdW-DF2 and HSE06 are single points on the r²SCAN+rVV10 structures and lattice, and of those only rev-vdW-DF2 has dispersion. The cell keeps the untreated lattice, so a modified layer can be strained. Energies have no zero-point, thermal or spin–orbit terms, and none is a barrier. Each slab's energy had a search for lower electronic states, spin-polarised ones included (a lighter one in HSE06). Each gas is the lowest of a few shapes, in each functional's own lowest spin, which needn't be the measured ground state.", "starting_surface": "H₁₈Si₅₄, over 115.2 Å². The slab was cut from the bulk crystal, with 3 bilayers and an H-capped back. The lowest bilayer and its H are held.", "search": "Basin hopping with short anneals, on the learned potentials PET-MAD-XS and PET-MAD-S (1.6), which have no spin, tried 4,527 structures, with the added atoms on the surface, in its bonds and beneath it. The lowest structures on like materials and with other added elements were also tried here, first on a learned potential. The surface's own atoms could move, but none was added or lost beyond the exchange, which fixes only the net composition. A structure didn't count if a molecule had come off (but for a hydride that hydrogen bonds hold), if two like added atoms had bonded, if one lay among the held atoms, or if it stood over 6 Å above the starting top. DFT calculated 1 of them and relaxed 1, with PET-MAD-S choosing the optimiser's steps. The lowest in this cell needn't be the real surface's form, nor one that it can reach.", "known_errors": "This kind's check against measurements passed for structures, and missed for energies and levels. In r²SCAN+rVV10, 25 bond lengths of adatoms on metals, Si and Ge were off by a mean 1.3% (0.03 Å), and the commonest site was right in all 30 layers, though for I on Ni(100) the lowest structure was a rebuilt one, and not the measured overlayer. It overbound H, O, Cl and I on metals by a mean 12% of the bond to the free atom (0.41 eV in 14 cases, against a mark of 8%), and by 28% in the four with a halogen. On those 14, rev-vdW-DF2 erred by 12% and RPBE by 5%. They take the lowest calculated coverage, which can be below the measured one. In r²SCAN+rVV10, eight changes of a work function, ionisation energy or electron affinity were off by a mean 38% (0.51 eV, against a mark of 25%), and 11 of 12 measured signs were right. The largest error was 87% (2.6 eV), for O on diamond, where the search found a rebuilt layer that the real surface needn't have. No binding energy was checked on a semiconductor. Against nine measured enthalpies of reactions among main-group gases, the bare electronic energies were off by a mean 2% (0.16 eV) in r²SCAN+rVV10, 8% in RPBE, 5% in rev-vdW-DF2 and 2% in HSE06. Against four of tungsten's fluorides, which also lack spin–orbit coupling, r²SCAN+rVV10 overbound by a mean 7% (0.9 eV). Removal energies haven't been checked against measurements, and aren't etch rates. They can jump by several eV between coverages, with how well the hole heals. Of about 1,600 whose remaining atoms another calculation also reached, a fifth were over 10% lower with the rest in its lowest known form. RPBE's removal energies can be far below the others'. In one test each on Si, TiN and HfO₂, relaxing the slabs in RPBE at its own volume raised them by 1, 5 and 19% (up to 0.65 eV), which closed under a fifth of that difference. A second search, twice as hard and from another seed, ended over 0.05 eV a cell above or below the first in 3 of 78 plain overlayers, and in 33 of 76 rebuilt layers. Those 33 differed by a median 3% of the mean reaction energy (0.04 eV), and four by over 10%. On the same structures and one k-point, VASP differed from our DFT code by a mean 0.7% in both 173 reaction energies (0.01 eV) and 100 removal energies (0.03 eV).", "lowest_structure_in_r²SCAN+rVV10": "The added atoms lie on the surface, and break none of its back bonds.", "reaction_energies_eV (negative is downhill)": [{"reaction": "H(surface) + HCl(g) → Cl(surface) + H₂(g)", "mean_from_the_starting_surface": {"r²SCAN+rVV10": -0.88, "RPBE": -0.65, "rev-vdW-DF2": -0.89, "HSE06": -0.67}, "methods_on_its_sign": "they agree"}, {"reaction": "H(surface) + 1/2 Cl₂(g) → Cl(surface) + 1/2 H₂(g)", "mean_from_the_starting_surface": {"r²SCAN+rVV10": -1.84, "RPBE": -1.55, "rev-vdW-DF2": -1.75, "HSE06": -1.65}, "methods_on_its_sign": "they agree"}], "taking_off_an_atom": {"about": "The energy to take one atom of the surface into the gas, alone or with ligands from within 5 Å. PET-MAD-S ranked up to 12 unlike atoms that have enough within that reach, mostly with only their own and the nearest others, and DFT relaxed what the easiest of those left behind. That had no further search, so each value is an upper bound on its reaction's energy in this cell. A lone atom was taken from a modified site. Bonds and moves are net changes, since a like atom can drop into the hole. Only these products were tried.", "from_this_surface": [{"leaves_as": "SiCl(g)", "its_unpaired_electrons_in_r²SCAN+rVV10": 1, "energy_eV": {"r²SCAN+rVV10": 6.39, "RPBE": 5.21, "rev-vdW-DF2": 5.81, "HSE06": 6.28}, "methods_on_the_sign": "they agree", "bonds_cut": {"Si–Si": 3}, "its_ligands": "It had 1 of its 1 ligand already.", "atoms_tried": 3, "largest_move_of_the_rest_Å": 0.12, "doubts": ["Some of these results are doubtful; see the notes after them."], "notes_on_the_results": {"doubts": ["It has little or no gap in r²SCAN+rVV10, and the mesh was chosen for a slab with one."]}}], "from_the_starting_surface": [{"leaves_as": "SiH(g)", "its_unpaired_electrons_in_r²SCAN+rVV10": 1, "energy_eV": {"r²SCAN+rVV10": 6.97, "RPBE": 5.94, "rev-vdW-DF2": 6.39, "HSE06": 6.96}, "methods_on_the_sign": "they agree", "bonds_cut": {"Si–Si": 3}, "its_ligands": "It had 1 of its 1 ligand already.", "atoms_tried": 2, "largest_move_of_the_rest_Å": 0.11, "doubts": ["Some of these results are doubtful; see the notes after them."], "notes_on_the_results": {"doubts": ["It has little or no gap in r²SCAN+rVV10, and the mesh was chosen for a slab with one."]}}]}, "the_modified_layer": {"about": "All in r²SCAN+rVV10, as means over each group. For the surface's own atoms, two numbers are the values before and after the modification. Bonds are judged by distance. A back bond joins two of the starting surface's atoms, other than H and terminal groups, and counts as broken once it's 25% longer or another atom has gone into it. ICOHP (more negative for a stronger covalent bond, and not a bond energy) and the bond order ICOBI come from our DFT code's own, still provisional projection, and compare only between bonds of the same elements. Bader's charges are left out where their basins are in doubt. Löwdin's depend on the projection, and show only trends.", "added_atoms": [{"atoms": "1 Cl, bonded to 1 Si", "height_over_those_Å": 2.09, "Bader_charge_e": -0.78, "Löwdin_charge_e": -0.25, "Cl–Si": {"length_Å": 2.089, "ICOHP_eV": -6.74, "ICOBI": 0.86}}], "lowest_and_highest_added_atom_over_the_starting_top_Å": [0.55, 0.55], "mean_distance_to_the_nearest_like_added_atom_Å": {"Cl": 11.53}, "the_surface's_atoms": [{"atoms": "1 Si, bonded to 1 Cl of the added atoms", "rise_Å": -0.04, "Bader_charge_e": [0.67, 0.56], "change_of_Löwdin_charge_e": 0.23, "back_bonds_an_atom": {"before": 3.0, "kept": 3.0}, "kept_back_bonds": {"to": "Si", "length_Å": [2.346, 2.345], "ICOHP_eV": [-5.55, -5.57], "ICOBI": [0.938, 0.906]}}], "broken_back_bonds_in_the_cell": 0}, "levels_eV": {"about": "The edges are the highest filled and lowest empty levels on the mesh, from the vacuum over the top face. The whole slab's are often states of its untreated back. They are a thin slab's, which may be surface states, and aren't the bulk's ionisation energy or electron affinity.", "edges": {"r²SCAN+rVV10": {"before": {"whole_slab": [-4.92, -3.63]}, "after": {"whole_slab": [-5.13, -3.84]}}, "HSE06": {"before": {"whole_slab": [-5.15, -3.44]}, "after": {"whole_slab": [-5.37, -3.66]}}}, "rise_of_the_vacuum_level_over_the_held_atoms'_potential": {"r²SCAN+rVV10": 0.21, "RPBE": 0.2, "rev-vdW-DF2": 0.2, "HSE06": 0.22}}, "other_structures": {"others_that_r²SCAN+rVV10_relaxed_to_within_0.01_to_0.2_eV_a_cell": 0}, "structure": {"about": "Relaxed in r²SCAN+rVV10, in Cartesian Å, and without its 45 deepest atoms.", "cell": [[11.531, 0.0, 0.0], [-5.766, 9.986, 0.0], [0.0, 0.0, 30.0]], "added": ["Cl 5.76 1.11 12.58"], "others": ["H 3.84 4.44 12.03", "H 1.92 1.12 12.03", "H 1.92 7.77 12.03", "H -1.92 7.77 12.03", "H 9.61 1.12 12.03", "H 7.69 4.44 12.03", "H 0.00 4.44 12.03", "H 5.76 7.77 12.03", "Si 3.84 4.44 10.54", "Si 1.92 7.77 10.54", "Si -1.92 7.77 10.54", "Si 1.92 1.11 10.54", "Si 7.69 4.44 10.54", "Si 9.61 1.11 10.54", "Si 5.76 7.77 10.53", "Si 0.00 4.44 10.53", "Si 5.76 1.11 10.49", "Si 1.92 5.55 9.77", "Si -1.92 5.55 9.77", "Si 0.00 2.22 9.77", "Si 5.76 5.55 9.77", "Si 3.84 8.88 9.77", "Si -3.84 8.88 9.77", "Si 0.00 8.87 9.76", "Si 3.83 2.23 9.76", "Si 7.70 2.23 9.76"]}, "run_times": ["r²SCAN+rVV10 relaxation of the starting surface in our DFT code, with other functionals' single points (72 atoms): 305 s on 16 vCPUs (AMD EPYC).", "r²SCAN+rVV10 relaxations of a gas in our DFT code, with other functionals' single points, 5 runs (2 atoms): 29 to 682 s each on 8 vCPUs (AMD EPYC).", "relaxations with the treatment undone, on the learned potential PET-MAD-S (1.6): 84 s on 16 vCPUs (AMD EPYC).", "r²SCAN+rVV10 relaxations of the surfaces that products leave behind, in our DFT code, with other functionals' single points, 2 runs (70 atoms): 1,516 to 1,833 s each on 16 vCPUs (AMD EPYC).", "HSE06 single points in our DFT code, from r²SCAN+rVV10's states (70 atoms): 48 s on one H200.", "a look for atoms to remove, on the learned potential PET-MAD-S (1.6), 2 runs: 21 to 30 s each on 16 vCPUs (AMD EPYC 9755, Intel Xeon).", "basin hopping on the learned potentials PET-MAD-XS and PET-MAD-S (1.6), 2 runs (72 atoms): 705 to 794 s each on 16 vCPUs (AMD EPYC).", "r²SCAN+rVV10 relaxations of a coverage's candidates in our DFT code, with other functionals' single points (72 atoms): 318 s on 16 vCPUs (AMD EPYC).", "relaxations with a learned potential, and not DFT, 2 runs (72 atoms): 1 s each on one shared H100.", "HSE06 single points in our DFT code, from r²SCAN+rVV10's states (70 atoms): 53 s on one H100."]}